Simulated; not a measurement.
{"material": "Al on AlP(110)", "family": "semiconductors under one contact", "design": {"semiconductor": "AlP", "face": "(110)", "contact": "Al"}, "name": "Al on AlP(110)", "semiconductor": "AlP", "semiconductor_face": "(110)", "contact": "Al", "contact_structure": "fcc", "contact_space_group": "Fm-3m", "spin": "none, so any magnetic order is left out", "terminating_element": null, "segregated_element": null, "method": "Periodic cells of alternating semiconductor and contact, each with two interfaces and its own orientation of the contact, which takes the strain. The learned potential PET-MAD chose each cell's endings and arrangement. Our DFT code then relaxed all but the semiconductor's middle in r²SCAN (PAW, 480 eV). A barrier joins r²SCAN's Fermi level to the bulk's HSE06 band edges through the electrostatic potential in that middle, with spin–orbit coupling in the valence edge. It and the interface energy are means of the cell's two interfaces. The interface energy is against the bulk semiconductor and the strained contact, whose strain energy is the learned potential's, at the chemical potentials given, and against the pure element for any added atoms. A relaxation has settled once its forces are under 0.12 eV/Å and the next step promises under 0.03 eV, or once they are under 0.35 eV/Å and two steps have gained under 0.03 eV.", "check_against_measurements": {"summary": "The calculated electron barriers were compared with 84 published values, for cleanly laid metals and a few silicides on 16 semiconductors, and their difference between two semiconductors under one contact was 0.42 eV off (root mean square), or 0.38 eV without two partly finished cases. Diamond, SiC, GaN and ZnO were then set aside, as their barriers had been 0.6 to 1.2 eV off in separate checks of changing the contact, and on the other eleven it was 0.30 eV off, against 0.58 eV for predicting none, with barriers that were 0.16 eV too low on average, and nearly 0.4 eV on ZnS, ZnTe and CdTe. The difference between two contacts on one III–V crystal was worse than predicting none, and so was that between two nitrides or other such compounds on Si or Ge. On Ge, counting a later comparison, six of the seven contacts that were calculated under 0.35 eV measure 0.49 to 0.60. The ordered alloys, InAs, GaSb, AlSb, AlP, BP, BAs, BeTe, CdSe, the polar faces of CdS, compound contacts on any of these but Si and Ge, hole barriers, interface energies and the effect of changing the face are unchecked.", "properties": {"electron barrier": {"bar": "missed, with an error in a change of 0.42 eV, against a bar of 0.40 and 1.50 for predicting no change, once two partly finished cases are counted", "least_change_taken_as_resolved": "0.45 eV"}}, "failed": {"a barrier's change between two contacts on one III–V crystal": "an error in a change of 0.22 eV, against a bar of 0.40 and 0.17 for predicting no change", "a barrier's change between two nitrides or other such compounds on Si or Ge": "an error in a change of 0.36 eV, against a bar of 0.40 and 0.26 for predicting no change"}}, "notes": ["every interface is clean and at 0 K; the search lets the outer 3 to 4 Å of each crystal mix, which for a reactive metal can take up most or all of the contact, as that may be only 11 Å thick", "the search is short and can miss the lowest arrangement, and the barriers have no image lowering or band bending", "the k-mesh is shifted to leave out the zone's centre, so states at a band's very edge aren't sampled; a negative barrier means that the Fermi level lies in the band, and its size is rough", "VASP supplied the band edges' small steps from the k-mesh to the true extrema, and the spin–orbit shift"], "electron_barrier_eV": 0.69, "hole_barrier_eV": 1.57, "hse06_band_gap_eV": 2.26, "interface_energy_J_per_m2": 1.22, "values_are": "means over the cells", "cells_without_a_result": 0, "barrier_standard_error_eV": 0.07, "barrier_standard_error_is": "from the 0.14 eV by which such a contact's cells usually scatter", "chemical_potentials_against_the_elements_eV": {"Al": 0.0, "P": -1.49}, "cells": [{"contact_face": "(100)", "contact_strains_percent": [2.8, -3.1], "area_angstrom2": 63.5, "formula": "Al99P45", "electron_barrier_eV": 0.74, "hole_barrier_eV": 1.52, "interface_energy_J_per_m2": 1.17, "k_mesh": [6, 2, 1], "largest_force_eV_per_angstrom": 0.091, "relaxation_settled": true, "thickest_mixed_layer_angstrom": 0.0, "contact_atoms": 54, "contact_atoms_over_3.6_angstrom_from_the_semiconductors": 40, "structure_from_the_learned_potential": {"lattice_angstrom": [[0.0, 5.472, 0.0], [-11.608, 0.0, 0.0], [3.829, -0.013, 43.534]], "species": ["Al", "Al", "Al", "Al", "Al", "Al", "Al", "Al", "Al", "Al", "Al", "Al", "Al", "Al", "Al", "P", "P", "Al", "P", "Al", "Al", "Al", "Al", "P", "Al", "P", "P", "P", "P", "P", "Al", "Al", "Al", "Al", "Al", "Al", "P", "P", "P", "Al", "P", "Al", "P", "Al", "P", "Al", "P", "Al", "P", "Al", "P", "Al", "P", "Al", "P", "Al", "P", "Al", "P", "Al", "P", "Al", "P", "Al", "P", "Al", "P", "Al", "P", "Al", "P", "Al", "P", "Al", "P", "Al", "P", "Al", "P", "Al", "P", "P", "P", "P", "Al", "Al", "Al", "Al", "Al", "Al", "P", "P", "P", "P", "P", "Al", "P", "Al", "Al", "Al", "Al", "P", "Al", "P", "P", "Al", "Al", "Al", "Al", "Al", "Al", "Al", "Al", "Al", "Al", "Al", "Al", "Al", "Al", "Al", "Al", "Al", "Al", "Al", "Al", "Al", "Al", "Al", "Al", "Al", "Al", "Al", "Al", "Al", "Al", "Al", "Al", "Al", "Al", "Al", "Al", "Al", "Al", "Al"], "cartesian_positions_angstrom": [[-4.376, 3.261, -17.77], [-7.234, 3.264, -17.774], [-10.191, 3.184, -17.794], [-1.412, 3.183, -17.79], [-10.199, 0.485, -17.735], [-1.406, 0.483, -17.731], [-7.233, 0.558, -17.705], [-4.376, 0.557, -17.699], [0.006, 4.423, -15.91], [-8.617, 4.58, -15.877], [-2.992, 4.573, -15.875], [-8.9, 1.92, -15.781], [-5.813, 2.021, -15.756], [-2.7, 1.915, -15.778], [-5.806, 4.688, -15.724], [-9.642, 1.397, -13.555], [-1.942, 1.4, -13.555], [0.01, 5.495, -13.575], [-5.79, 1.338, -13.481], [-7.733, 5.422, -13.511], [-3.848, 5.423, -13.506], [-1.917, 2.761, -11.621], [-9.67, 2.76, -11.621], [0.011, 4.131, -11.626], [-5.794, 2.743, -11.569], [-7.725, 4.083, -11.578], [-3.862, 4.082, -11.575], [-1.921, 1.376, -9.692], [-9.67, 1.374, -9.693], [-5.794, 1.36, -9.657], [-11.6, 5.477, -9.667], [-7.737, 5.481, -9.653], [-3.853, 5.481, -9.652], [-1.924, 2.735, -7.742], [-9.672, 2.734, -7.742], [-5.798, 2.74, -7.725], [0.007, 4.105, -7.742], [-7.737, 4.102, -7.736], [-3.859, 4.102, -7.734], [0.003, 0.001, -5.801], [-1.93, 1.369, -5.812], [-7.738, 0.002, -5.798], [-9.671, 1.368, -5.812], [-3.864, 0.002, -5.798], [-5.8, 1.364, -5.805], [-9.673, 2.736, -3.869], [0.0, 4.104, -3.869], [-5.804, 2.736, -3.869], [-7.738, 4.104, -3.869], [-1.935, 2.736, -3.869], [-3.869, 4.104, -3.869], [-7.738, 0.0, -1.935], [-9.673, 1.368, -1.935], [-3.869, 0.0, -1.935], [-5.804, 1.368, -1.935], [0.0, 0.0, -1.935], [-1.935, 1.368, -1.935], [-5.804, 2.736, 0.0], [-7.738, 4.104, 0.0], [-1.935, 2.736, 0.0], [-3.869, 4.104, 0.0], [-9.673, 2.736, 0.0], [-11.608, 4.104, 0.0], [-3.869, 0.0, 1.935], [-5.804, 1.368, 1.935], [0.0, 0.0, 1.935], [-1.935, 1.368, 1.935], [-7.738, 0.0, 1.935], [-9.673, 1.368, 1.935], [-1.935, 2.736, 3.869], [-3.869, 4.104, 3.869], [-9.673, 2.736, 3.869], [-11.608, 4.104, 3.869], [-5.804, 2.736, 3.869], [-7.738, 4.104, 3.869], [-0.002, -0.001, 5.8], [-1.939, 1.36, 5.803], [-7.743, -0.003, 5.804], [-9.675, 1.364, 5.81], [-3.877, -0.002, 5.8], [-5.809, 1.365, 5.81], [-11.61, 4.094, 7.733], [-3.881, 4.094, 7.734], [-7.747, 4.097, 7.741], [-1.942, 2.732, 7.726], [-9.676, 2.725, 7.744], [-5.817, 2.726, 7.744], [-11.612, 5.468, 9.654], [-3.889, 5.468, 9.655], [-7.75, 5.462, 9.671], [-1.947, 1.347, 9.654], [-9.678, 1.362, 9.692], [-5.821, 1.362, 9.692], [-0.018, 4.066, 11.572], [-3.882, 4.065, 11.575], [-1.95, 2.729, 11.567], [-7.754, 4.11, 11.626], [-9.684, 2.742, 11.625], [-5.826, 2.741, 11.625], [-0.018, 5.401, 13.506], [-3.891, 5.4, 13.51], [-1.955, 1.321, 13.476], [-7.763, 5.473, 13.574], [-9.715, 1.376, 13.556], [-5.804, 1.372, 13.556], [-1.987, 4.659, 15.715], [-10.483, 1.885, 15.777], [-1.973, 1.989, 15.754], [-5.062, 1.891, 15.783], [-10.778, 4.545, 15.871], [-4.796, 4.554, 15.872], [-7.78, 4.405, 15.907], [-0.549, 0.532, 17.698], [-3.404, 0.535, 17.701], [-9.188, 0.461, 17.733], [-6.372, 0.462, 17.734], [-9.196, 3.162, 17.787], [-3.405, 3.241, 17.765], [-6.367, 3.162, 17.79], [-0.549, 3.237, 17.768], [-4.895, 4.608, 19.723], [-1.974, 4.623, 19.735], [-10.662, 4.607, 19.723], [-7.78, 4.585, 19.822], [-4.859, 1.859, 19.746], [-1.977, 1.868, 19.792], [-10.703, 1.857, 19.744], [-7.781, 1.84, 19.79], [-3.424, 3.246, 21.765], [-0.527, 3.246, 21.766], [-9.267, 3.225, 21.767], [-6.294, 3.226, 21.766], [-3.434, 0.49, 21.766], [-0.518, 0.49, 21.766], [-9.26, 0.492, 21.767], [-6.3, 0.492, 21.765], [-1.975, 1.873, 23.74], [-10.7, 1.862, 23.789], [-7.779, 1.842, 23.744], [-4.858, 1.862, 23.784], [-1.973, 4.628, 23.797], [-10.662, 4.612, 23.811], [-7.779, 4.588, 23.711], [-4.893, 4.612, 23.808]]}, "structure_relaxed_in_r2scan": {"lattice_angstrom": [[0.0, 5.472, 0.0], [-11.608, 0.0, 0.0], [3.827, -0.007, 43.436]], "species": ["Al", "Al", "Al", "Al", "Al", "Al", "Al", "Al", "Al", "Al", "Al", "Al", "Al", "Al", "Al", "P", "P", "Al", "P", "Al", "Al", "Al", "Al", "P", "Al", "P", "P", "P", "P", "P", "Al", "Al", "Al", "Al", "Al", "Al", "P", "P", "P", "Al", "P", "Al", "P", "Al", "P", "Al", "P", "Al", "P", "Al", "P", "Al", "P", "Al", "P", "Al", "P", "Al", "P", "Al", "P", "Al", "P", "Al", "P", "Al", "P", "Al", "P", "Al", "P", "Al", "P", "Al", "P", "Al", "P", "Al", "P", "Al", "P", "P", "P", "P", "Al", "Al", "Al", "Al", "Al", "Al", "P", "P", "P", "P", "P", "Al", "P", "Al", "Al", "Al", "Al", "P", "Al", "P", "P", "Al", "Al", "Al", "Al", "Al", "Al", "Al", "Al", "Al", "Al", "Al", "Al", "Al", "Al", "Al", "Al", "Al", "Al", "Al", "Al", "Al", "Al", "Al", "Al", "Al", "Al", "Al", "Al", "Al", "Al", "Al", "Al", "Al", "Al", "Al", "Al", "Al", "Al", "Al"], "cartesian_positions_angstrom": [[-4.348, 3.242, -17.726], [-7.259, 3.243, -17.728], [-10.186, 3.195, -17.796], [-1.419, 3.196, -17.797], [-10.193, 0.489, -17.727], [-1.413, 0.488, -17.727], [-7.249, 0.53, -17.686], [-4.359, 0.53, -17.686], [0.002, 4.414, -15.907], [-8.646, 4.573, -15.886], [-2.958, 4.573, -15.887], [-8.93, 1.899, -15.806], [-5.804, 1.977, -15.778], [-2.675, 1.899, -15.806], [-5.805, 4.649, -15.797], [-9.636, 1.408, -13.557], [-1.961, 1.411, -13.558], [0.005, 5.514, -13.586], [-5.798, 1.315, -13.496], [-7.75, 5.417, -13.519], [-3.845, 5.419, -13.519], [-1.923, 2.771, -11.629], [-9.674, 2.77, -11.629], [0.006, 4.144, -11.637], [-5.798, 2.734, -11.586], [-7.725, 4.087, -11.585], [-3.872, 4.087, -11.585], [-1.924, 1.38, -9.698], [-9.673, 1.38, -9.698], [-5.799, 1.365, -9.662], [-11.602, 5.481, -9.686], [-7.739, 5.483, -9.671], [-3.859, 5.483, -9.672], [-1.928, 2.737, -7.751], [-9.672, 2.737, -7.751], [-5.8, 2.745, -7.735], [0.004, 4.109, -7.748], [-7.739, 4.109, -7.74], [-3.861, 4.109, -7.74], [0.002, -0.001, -5.808], [-1.93, 1.372, -5.81], [-7.738, 0.002, -5.804], [-9.673, 1.372, -5.809], [-3.865, 0.002, -5.804], [-5.802, 1.37, -5.804], [-9.673, 2.736, -3.869], [0.0, 4.104, -3.869], [-5.804, 2.736, -3.869], [-7.738, 4.104, -3.869], [-1.935, 2.736, -3.869], [-3.869, 4.104, -3.869], [-7.738, 0.0, -1.935], [-9.673, 1.368, -1.935], [-3.869, 0.0, -1.935], [-5.804, 1.368, -1.935], [0.0, 0.0, -1.935], [-1.935, 1.368, -1.935], [-5.804, 2.736, 0.0], [-7.738, 4.104, 0.0], [-1.935, 2.736, 0.0], [-3.869, 4.104, 0.0], [-9.673, 2.736, 0.0], [-11.608, 4.104, 0.0], [-3.869, 0.0, 1.935], [-5.804, 1.368, 1.935], [0.0, 0.0, 1.935], [-1.935, 1.368, 1.935], [-7.738, 0.0, 1.935], [-9.673, 1.368, 1.935], [-1.935, 2.736, 3.869], [-3.869, 4.104, 3.869], [-9.673, 2.736, 3.869], [-11.608, 4.104, 3.869], [-5.804, 2.736, 3.869], [-7.738, 4.104, 3.869], [-0.002, -0.0, 5.806], [-1.939, 1.367, 5.805], [-7.742, -0.004, 5.81], [-9.675, 1.369, 5.81], [-3.876, -0.0, 5.807], [-5.81, 1.369, 5.81], [-11.611, 4.103, 7.742], [-3.881, 4.104, 7.743], [-7.746, 4.104, 7.751], [-1.942, 2.739, 7.739], [-9.678, 2.731, 7.754], [-5.814, 2.731, 7.754], [-11.613, 5.475, 9.676], [-3.886, 5.474, 9.678], [-7.749, 5.472, 9.692], [-1.946, 1.358, 9.666], [-9.678, 1.372, 9.702], [-5.82, 1.372, 9.702], [-0.022, 4.078, 11.59], [-3.876, 4.076, 11.593], [-1.948, 2.724, 11.593], [-7.752, 4.133, 11.644], [-9.681, 2.76, 11.636], [-5.824, 2.757, 11.638], [0.004, 5.409, 13.526], [-3.9, 5.403, 13.532], [-1.95, 1.304, 13.506], [-7.759, 5.5, 13.596], [-9.721, 1.401, 13.567], [-5.789, 1.391, 13.567], [-1.986, 4.632, 15.815], [-10.45, 1.882, 15.816], [-1.965, 1.96, 15.792], [-5.1, 1.888, 15.822], [-10.744, 4.557, 15.901], [-4.821, 4.562, 15.902], [-7.778, 4.402, 15.923], [-0.531, 0.516, 17.708], [-3.422, 0.518, 17.708], [-9.195, 0.475, 17.748], [-6.365, 0.476, 17.749], [-9.202, 3.183, 17.816], [-3.43, 3.229, 17.747], [-6.359, 3.183, 17.819], [-0.521, 3.228, 17.75], [-4.895, 4.606, 19.768], [-1.976, 4.609, 19.754], [-10.663, 4.606, 19.77], [-7.78, 4.592, 19.824], [-4.862, 1.855, 19.774], [-1.976, 1.867, 19.775], [-10.698, 1.856, 19.773], [-7.781, 1.847, 19.789], [-3.426, 3.241, 21.735], [-0.527, 3.241, 21.736], [-9.262, 3.221, 21.736], [-6.299, 3.222, 21.736], [-3.416, 0.498, 21.736], [-0.538, 0.498, 21.736], [-9.266, 0.487, 21.736], [-6.293, 0.487, 21.735], [-1.976, 1.868, 23.693], [-10.698, 1.857, 23.695], [-7.779, 1.848, 23.677], [-4.862, 1.857, 23.693], [-1.976, 4.61, 23.712], [-10.664, 4.607, 23.7], [-7.779, 4.593, 23.643], [-4.897, 4.608, 23.698]]}}, {"contact_face": "(110)", "contact_strains_percent": [-3.1, -3.1], "area_angstrom2": 42.3, "formula": "Al56P26", "electron_barrier_eV": 0.78, "hole_barrier_eV": 1.48, "interface_energy_J_per_m2": 1.2, "k_mesh": [4, 4, 1], "largest_force_eV_per_angstrom": 0.111, "relaxation_settled": true, "thickest_mixed_layer_angstrom": 0.0, "contact_atoms": 34, "contact_atoms_over_3.6_angstrom_from_the_semiconductors": 24, "structure_from_the_learned_potential": {"lattice_angstrom": [[3.869, 5.472, 0.0], [-3.869, 5.472, 0.0], [-1.06, 0.07, 37.108]], "species": ["Al", "Al", "Al", "Al", "Al", "Al", "Al", "Al", "Al", "Al", "Al", "Al", "P", "P", "P", "P", "Al", "Al", "Al", "Al", "P", "P", "Al", "P", "Al", "P", "Al", "P", "Al", "P", "Al", "P", "Al", "P", "Al", "P", "Al", "P", "Al", "P", "Al", "P", "Al", "P", "Al", "P", "Al", "P", "Al", "P", "P", "P", "Al", "Al", "Al", "Al", "P", "P", "P", "P", "Al", "Al", "Al", "Al", "Al", "Al", "Al", "Al", "Al", "Al", "Al", "Al", "Al", "Al", "Al", "Al", "Al", "Al", "Al", "Al", "Al", "Al"], "cartesian_positions_angstrom": [[-0.032, 8.596, -15.952], [-0.032, 3.124, -15.952], [-0.034, 5.906, -15.902], [-0.034, 0.434, -15.902], [-1.967, 4.502, -14.582], [1.902, 4.502, -14.582], [1.9, 7.303, -14.342], [-1.969, 7.303, -14.342], [-0.034, 5.934, -13.113], [-0.034, 0.462, -13.113], [1.958, 8.158, -11.745], [-1.911, 8.157, -11.745], [0.02, 9.585, -11.584], [0.021, 4.113, -11.584], [-1.923, 6.85, -9.718], [1.946, 6.85, -9.718], [0.011, 10.945, -9.639], [0.011, 5.473, -9.638], [-1.927, 8.21, -7.753], [1.942, 8.21, -7.753], [0.008, 4.103, -7.721], [0.008, 9.575, -7.722], [-3.865, 5.478, -5.79], [-1.93, 6.843, -5.818], [0.004, 5.479, -5.79], [1.939, 6.843, -5.818], [1.935, 2.736, -3.869], [0.0, 9.576, -3.869], [1.935, 8.208, -3.869], [0.0, 4.104, -3.869], [-3.869, 5.472, -1.935], [-1.935, 6.84, -1.935], [0.0, 5.472, -1.935], [1.935, 6.84, -1.935], [1.935, 2.736, 0.0], [0.0, 9.576, 0.0], [-1.935, 2.736, 0.0], [0.0, 4.104, 0.0], [-3.869, 5.472, 1.935], [-1.935, 6.84, 1.935], [0.0, 5.472, 1.935], [1.935, 6.84, 1.935], [-1.935, 8.208, 3.869], [0.0, 9.576, 3.869], [-1.935, 2.736, 3.869], [0.0, 4.104, 3.869], [-3.873, 5.469, 5.802], [-1.938, 6.834, 5.806], [-0.004, 5.469, 5.802], [1.931, 6.834, 5.806], [-0.006, 4.099, 7.744], [-0.006, 9.571, 7.744], [1.928, 8.205, 7.733], [-1.941, 8.205, 7.733], [-0.006, 10.95, 9.671], [-0.006, 5.478, 9.671], [1.931, 6.82, 9.662], [-1.938, 6.82, 9.662], [-0.043, 9.576, 11.589], [-0.043, 4.104, 11.589], [-1.992, 8.169, 11.606], [1.877, 8.169, 11.606], [0.739, 4.588, 13.819], [-3.13, 4.588, 13.819], [0.887, 1.798, 13.915], [0.887, 7.27, 13.915], [-1.102, 3.203, 15.279], [-1.102, 8.675, 15.279], [-1.103, 5.909, 15.308], [2.766, 5.909, 15.308], [0.841, 4.558, 16.824], [0.84, 7.303, 16.782], [-3.028, 4.558, 16.824], [0.84, 1.831, 16.782], [-1.095, 5.937, 18.242], [-1.093, 8.667, 18.24], [2.774, 5.937, 18.242], [-1.093, 3.195, 18.24], [0.838, 1.831, 19.699], [0.844, 4.584, 19.713], [0.838, 7.303, 19.699], [-3.025, 4.584, 19.713]]}, "structure_relaxed_in_r2scan": {"lattice_angstrom": [[3.869, 5.472, 0.0], [-3.869, 5.472, 0.0], [-1.054, 0.069, 37.08]], "species": ["Al", "Al", "Al", "Al", "Al", "Al", "Al", "Al", "Al", "Al", "Al", "Al", "P", "P", "P", "P", "Al", "Al", "Al", "Al", "P", "P", "Al", "P", "Al", "P", "Al", "P", "Al", "P", "Al", "P", "Al", "P", "Al", "P", "Al", "P", "Al", "P", "Al", "P", "Al", "P", "Al", "P", "Al", "P", "Al", "P", "P", "P", "Al", "Al", "Al", "Al", "P", "P", "P", "P", "Al", "Al", "Al", "Al", "Al", "Al", "Al", "Al", "Al", "Al", "Al", "Al", "Al", "Al", "Al", "Al", "Al", "Al", "Al", "Al", "Al", "Al"], "cartesian_positions_angstrom": [[-0.02, 8.584, -15.977], [-0.02, 3.112, -15.977], [-0.021, 5.888, -15.927], [-0.021, 0.416, -15.927], [-1.956, 4.508, -14.643], [1.913, 4.508, -14.643], [1.901, 7.27, -14.372], [-1.968, 7.27, -14.372], [-0.026, 5.922, -13.108], [-0.026, 0.45, -13.108], [1.93, 8.158, -11.743], [-1.939, 8.158, -11.743], [-0.004, 9.588, -11.565], [-0.004, 4.116, -11.565], [-1.93, 6.855, -9.716], [1.939, 6.855, -9.716], [0.004, 10.95, -9.636], [0.004, 5.478, -9.635], [-1.932, 8.214, -7.762], [1.937, 8.214, -7.762], [0.002, 4.106, -7.718], [0.002, 9.578, -7.719], [-3.868, 5.477, -5.795], [-1.933, 6.847, -5.816], [0.001, 5.477, -5.795], [1.936, 6.847, -5.816], [1.935, 2.736, -3.869], [0.0, 9.576, -3.869], [1.935, 8.208, -3.869], [0.0, 4.104, -3.869], [-3.869, 5.472, -1.935], [-1.935, 6.84, -1.935], [0.0, 5.472, -1.935], [1.935, 6.84, -1.935], [1.935, 2.736, 0.0], [0.0, 9.576, 0.0], [-1.935, 2.736, 0.0], [0.0, 4.104, 0.0], [-3.869, 5.472, 1.935], [-1.935, 6.84, 1.935], [0.0, 5.472, 1.935], [1.935, 6.84, 1.935], [-1.935, 8.208, 3.869], [0.0, 9.576, 3.869], [-1.935, 2.736, 3.869], [0.0, 4.104, 3.869], [-3.875, 5.472, 5.801], [-1.94, 6.841, 5.806], [-0.006, 5.472, 5.802], [1.929, 6.841, 5.806], [-0.011, 4.104, 7.734], [-0.011, 9.576, 7.734], [1.923, 8.213, 7.739], [-1.946, 8.213, 7.74], [-0.007, 10.956, 9.653], [-0.007, 5.484, 9.653], [1.929, 6.83, 9.667], [-1.941, 6.83, 9.667], [-0.045, 9.579, 11.56], [-0.045, 4.107, 11.56], [-1.992, 8.193, 11.597], [1.877, 8.193, 11.597], [0.693, 4.615, 13.784], [-3.176, 4.615, 13.784], [0.915, 1.826, 13.973], [0.915, 7.298, 13.973], [-1.078, 3.219, 15.343], [-1.078, 8.691, 15.343], [-1.099, 5.908, 15.392], [2.77, 5.908, 15.392], [0.85, 4.562, 16.864], [0.841, 7.299, 16.811], [-3.02, 4.562, 16.864], [0.841, 1.827, 16.811], [-1.084, 5.929, 18.253], [-1.082, 8.647, 18.236], [2.785, 5.929, 18.253], [-1.082, 3.175, 18.236], [0.848, 1.783, 19.681], [0.86, 4.556, 19.688], [0.848, 7.255, 19.681], [-3.01, 4.556, 19.688]]}}, {"contact_face": "(111)", "contact_strains_percent": [-1.1, -3.1], "area_angstrom2": 105.9, "formula": "Al156P65", "electron_barrier_eV": 0.59, "hole_barrier_eV": 1.67, "interface_energy_J_per_m2": 1.27, "k_mesh": [6, 2, 1], "largest_force_eV_per_angstrom": 0.065, "relaxation_settled": true, "thickest_mixed_layer_angstrom": 0.0, "contact_atoms": 90, "contact_atoms_over_3.6_angstrom_from_the_semiconductors": 61, "structure_from_the_learned_potential": {"lattice_angstrom": [[0.0, 5.472, 0.0], [-19.346, 0.0, 0.0], [4.971, -1.405, 39.346]], "species": ["Al", "Al", "Al", "Al", "Al", "Al", "Al", "Al", "Al", "Al", "Al", "Al", "Al", "Al", "Al", "Al", "Al", "Al", "Al", "Al", "Al", "Al", "Al", "Al", "Al", "Al", "Al", "Al", "Al", "Al", "Al", "Al", "P", "P", "P", "Al", "Al", "P", "Al", "P", "P", "P", "P", "P", "Al", "P", "Al", "Al", "Al", "Al", "Al", "Al", "Al", "Al", "Al", "P", "P", "P", "P", "P", "Al", "P", "Al", "P", "Al", "P", "Al", "P", "Al", "P", "Al", "P", "Al", "P", "Al", "P", "Al", "P", "Al", "P", "Al", "P", "Al", "P", "Al", "P", "Al", "P", "Al", "P", "Al", "P", "Al", "P", "Al", "P", "Al", "P", "Al", "P", "Al", "P", "Al", "P", "Al", "P", "Al", "P", "Al", "P", "Al", "P", "Al", "P", "Al", "P", "Al", "P", "Al", "P", "Al", "P", "Al", "P", "Al", "P", "Al", "P", "Al", "P", "P", "P", "P", "P", "P", "Al", "Al", "Al", "Al", "Al", "Al", "Al", "Al", "Al", "Al", "P", "P", "P", "P", "P", "Al", "Al", "P", "P", "P", "P", "P", "Al", "Al", "Al", "Al", "Al", "Al", "Al", "Al", "Al", "Al", "Al", "Al", "Al", "Al", "Al", "Al", "Al", "Al", "Al", "Al", "Al", "Al", "Al", "Al", "Al", "Al", "Al", "Al", "Al", "Al", "Al", "Al", "Al", "Al", "Al", "Al", "Al", "Al", "Al", "Al", "Al", "Al", "Al", "Al", "Al", "Al", "Al", "Al", "Al", "Al", "Al", "Al", "Al", "Al", "Al", "Al", "Al", "Al", "Al", "Al", "Al", "Al", "Al", "Al"], "cartesian_positions_angstrom": [[-14.842, 4.706, -16.321], [-12.34, 3.37, -16.29], [-5.139, 1.798, -16.247], [-0.309, 1.844, -16.263], [-9.943, 1.948, -16.218], [-14.805, 1.95, -16.258], [-12.407, 0.606, -16.204], [-17.252, 0.534, -16.234], [-7.567, 0.491, -16.172], [-2.732, 0.393, -16.179], [-17.234, 3.271, -16.209], [-5.098, 4.539, -16.159], [-2.682, 3.172, -16.145], [-7.561, 3.231, -16.105], [-0.306, 4.596, -16.051], [-9.954, 4.657, -15.979], [-13.96, 3.508, -14.13], [-1.894, 1.598, -13.963], [-11.498, 2.126, -13.978], [-6.598, 1.769, -13.895], [-16.479, 1.882, -13.929], [-4.243, 3.006, -13.901], [-18.902, 3.053, -13.894], [-6.81, 4.559, -13.865], [-9.169, 0.79, -13.794], [-13.954, 0.814, -13.805], [-16.338, 4.692, -13.806], [-11.583, 4.885, -13.719], [-4.276, 0.27, -13.712], [-18.861, 0.287, -13.657], [-9.615, 2.587, -11.733], [-1.914, 2.888, -11.691], [-7.812, 4.177, -11.687], [-3.892, 4.269, -11.692], [-19.283, 4.255, -11.658], [-13.536, 2.59, -11.6], [-5.859, 2.825, -11.544], [-15.447, 4.097, -11.575], [-17.374, 2.744, -11.508], [-11.563, 3.971, -11.515], [-1.925, 1.452, -9.753], [-9.661, 1.358, -9.689], [-5.803, 1.383, -9.68], [-13.526, 1.299, -9.633], [-7.743, 5.483, -9.701], [-17.407, 1.346, -9.628], [-3.851, 5.546, -9.677], [-0.012, 5.523, -9.644], [-11.57, 5.43, -9.646], [-15.471, 5.45, -9.64], [-9.659, 2.729, -7.742], [-1.936, 2.753, -7.748], [-5.797, 2.754, -7.732], [-13.529, 2.724, -7.722], [-17.412, 2.747, -7.708], [-3.86, 4.129, -7.772], [-7.729, 4.109, -7.768], [-0.007, 4.114, -7.745], [-15.47, 4.083, -7.719], [-11.594, 4.084, -7.714], [-11.598, -0.0, -5.79], [-13.537, 1.359, -5.8], [-7.732, -0.003, -5.805], [-9.662, 1.364, -5.811], [-3.867, 0.005, -5.8], [-5.797, 1.372, -5.815], [-0.005, 0.007, -5.792], [-1.936, 1.377, -5.824], [-15.473, 0.0, -5.791], [-17.414, 1.364, -5.802], [-9.673, 2.736, -3.869], [-11.608, 4.104, -3.869], [-5.804, 2.736, -3.869], [-7.738, 4.104, -3.869], [-1.935, 2.736, -3.869], [-3.869, 4.104, -3.869], [-17.412, 2.736, -3.869], [0.0, 4.104, -3.869], [-13.542, 2.736, -3.869], [-15.477, 4.104, -3.869], [-7.738, 0.0, -1.935], [-9.673, 1.368, -1.935], [-3.869, 0.0, -1.935], [-5.804, 1.368, -1.935], [0.0, 0.0, -1.935], [-1.935, 1.368, -1.935], [-15.477, 0.0, -1.935], [-17.412, 1.368, -1.935], [-11.608, 0.0, -1.935], [-13.542, 1.368, -1.935], [-5.804, 2.736, 0.0], [-7.738, 4.104, 0.0], [-1.935, 2.736, 0.0], [-3.869, 4.104, 0.0], [-17.412, 2.736, 0.0], [0.0, 4.104, 0.0], [-13.542, 2.736, 0.0], [-15.477, 4.104, 0.0], [-9.673, 2.736, 0.0], [-11.608, 4.104, 0.0], [-3.869, 0.0, 1.935], [-5.804, 1.368, 1.935], [0.0, 0.0, 1.935], [-1.935, 1.368, 1.935], [-15.477, 0.0, 1.935], [-17.412, 1.368, 1.935], [-11.608, 0.0, 1.935], [-13.542, 1.368, 1.935], [-7.738, 0.0, 1.935], [-9.673, 1.368, 1.935], [-1.935, 2.736, 3.869], [-3.869, 4.104, 3.869], [-17.412, 2.736, 3.869], [0.0, 4.104, 3.869], [-13.542, 2.736, 3.869], [-15.477, 4.104, 3.869], [-9.673, 2.736, 3.869], [-11.608, 4.104, 3.869], [-5.804, 2.736, 3.869], [-7.738, 4.104, 3.869], [-0.002, -0.006, 5.806], [-1.939, 1.366, 5.808], [-15.483, -0.008, 5.799], [-17.417, 1.359, 5.81], [-11.616, -0.007, 5.798], [-13.548, 1.356, 5.804], [-7.737, 0.003, 5.791], [-9.674, 1.358, 5.797], [-3.872, 0.001, 5.798], [-5.803, 1.37, 5.818], [-15.486, 4.079, 7.733], [-11.621, 4.078, 7.733], [-7.736, 4.098, 7.734], [-19.349, 4.095, 7.76], [-3.878, 4.115, 7.76], [-9.684, 2.737, 7.705], [-1.938, 2.745, 7.724], [-5.803, 2.743, 7.741], [-17.416, 2.719, 7.744], [-13.558, 2.71, 7.738], [-7.734, 5.517, 9.62], [-3.888, 5.53, 9.662], [-15.49, 5.423, 9.672], [-11.643, 5.439, 9.662], [-19.332, 5.473, 9.688], [-9.696, 1.325, 9.615], [-1.932, 1.361, 9.658], [-13.561, 1.318, 9.668], [-17.408, 1.34, 9.686], [-5.816, 1.435, 9.738], [-9.747, 2.745, 11.47], [-1.871, 2.802, 11.513], [-15.489, 3.949, 11.551], [-11.698, 4.074, 11.602], [-7.823, 4.231, 11.618], [-19.261, 4.156, 11.663], [-3.851, 4.235, 11.664], [-5.836, 2.867, 11.671], [-13.542, 2.545, 11.701], [-17.461, 2.57, 11.723], [-8.229, 0.225, 13.618], [-3.442, 0.232, 13.676], [-15.485, 4.824, 13.758], [-10.791, 4.579, 13.78], [-17.881, 0.733, 13.746], [-0.924, 4.516, 13.838], [-13.103, 0.794, 13.77], [-8.147, 2.982, 13.822], [-3.462, 2.96, 13.855], [-1.103, 1.728, 13.842], [-15.536, 2.058, 13.843], [-10.548, 1.764, 13.842], [-5.824, 1.542, 13.919], [-7.403, 4.532, 15.966], [-17.116, 4.608, 15.974], [-12.284, 4.65, 16.013], [-14.668, 3.331, 16.02], [-0.148, 3.186, 16.061], [-2.61, 4.491, 16.125], [-5.022, 3.12, 16.078], [-9.829, 3.208, 16.09], [-4.977, 0.337, 16.132], [-0.14, 0.447, 16.119], [-14.661, 0.584, 16.13], [-12.266, 1.946, 16.097], [-9.804, 0.468, 16.142], [-17.107, 1.893, 16.138], [-2.564, 1.746, 16.189], [-7.4, 1.777, 16.191], [-18.705, 4.557, 18.448], [-18.711, 1.828, 18.478], [-16.28, 3.243, 18.407], [-13.88, 4.614, 18.449], [-16.304, 0.485, 18.44], [-13.88, 1.885, 18.436], [-11.458, 3.254, 18.419], [-9.011, 4.582, 18.439], [-11.472, 0.499, 18.393], [-9.052, 1.846, 18.453], [-6.608, 3.194, 18.425], [-4.185, 4.528, 18.507], [-6.599, 0.432, 18.478], [-4.201, 1.804, 18.459], [-1.772, 3.168, 18.462], [-1.764, 0.431, 18.486], [-17.898, 3.17, 20.795], [-17.872, 0.443, 20.803], [-15.481, 1.833, 20.804], [-13.081, 3.224, 20.784], [-15.483, 4.551, 20.808], [-13.051, 0.497, 20.77], [-10.653, 1.887, 20.748], [-8.211, 3.256, 20.748], [-10.655, 4.629, 20.735], [-8.222, 0.51, 20.797], [-5.789, 1.866, 20.767], [-3.381, 3.185, 20.857], [-5.781, 4.578, 20.878], [-3.37, 0.456, 20.808], [-0.976, 1.808, 20.835], [-0.956, 4.534, 20.814]]}, "structure_relaxed_in_r2scan": {"lattice_angstrom": [[0.0, 5.472, 0.0], [-19.346, 0.0, 0.0], [5.131, -1.373, 39.278]], "species": ["Al", "Al", "Al", "Al", "Al", "Al", "Al", "Al", "Al", "Al", "Al", "Al", "Al", "Al", "Al", "Al", "Al", "Al", "Al", "Al", "Al", "Al", "Al", "Al", "Al", "Al", "Al", "Al", "Al", "Al", "Al", "Al", "P", "P", "P", "Al", "Al", "P", "Al", "P", "P", "P", "P", "P", "Al", "P", "Al", "Al", "Al", "Al", "Al", "Al", "Al", "Al", "Al", "P", "P", "P", "P", "P", "Al", "P", "Al", "P", "Al", "P", "Al", "P", "Al", "P", "Al", "P", "Al", "P", "Al", "P", "Al", "P", "Al", "P", "Al", "P", "Al", "P", "Al", "P", "Al", "P", "Al", "P", "Al", "P", "Al", "P", "Al", "P", "Al", "P", "Al", "P", "Al", "P", "Al", "P", "Al", "P", "Al", "P", "Al", "P", "Al", "P", "Al", "P", "Al", "P", "Al", "P", "Al", "P", "Al", "P", "Al", "P", "Al", "P", "Al", "P", "Al", "P", "P", "P", "P", "P", "P", "Al", "Al", "Al", "Al", "Al", "Al", "Al", "Al", "Al", "Al", "P", "P", "P", "P", "P", "Al", "Al", "P", "P", "P", "P", "P", "Al", "Al", "Al", "Al", "Al", "Al", "Al", "Al", "Al", "Al", "Al", "Al", "Al", "Al", "Al", "Al", "Al", "Al", "Al", "Al", "Al", "Al", "Al", "Al", "Al", "Al", "Al", "Al", "Al", "Al", "Al", "Al", "Al", "Al", "Al", "Al", "Al", "Al", "Al", "Al", "Al", "Al", "Al", "Al", "Al", "Al", "Al", "Al", "Al", "Al", "Al", "Al", "Al", "Al", "Al", "Al", "Al", "Al", "Al", "Al", "Al", "Al", "Al", "Al"], "cartesian_positions_angstrom": [[-14.873, 4.716, -16.253], [-12.374, 3.378, -16.273], [-5.154, 1.78, -16.234], [-0.32, 1.836, -16.216], [-9.986, 1.937, -16.223], [-14.842, 1.95, -16.246], [-12.434, 0.617, -16.187], [-17.298, 0.527, -16.215], [-7.596, 0.45, -16.158], [-2.769, 0.385, -16.132], [-17.274, 3.268, -16.204], [-5.136, 4.533, -16.154], [-2.706, 3.171, -16.148], [-7.608, 3.199, -16.092], [-0.341, 4.604, -16.056], [-9.991, 4.657, -15.991], [-13.978, 3.463, -14.118], [-1.893, 1.602, -13.947], [-11.578, 2.107, -13.96], [-6.608, 1.754, -13.912], [-16.446, 1.856, -13.934], [-4.261, 3.006, -13.923], [-18.868, 3.076, -13.929], [-6.809, 4.55, -13.864], [-9.193, 0.871, -13.825], [-13.984, 0.754, -13.801], [-16.344, 4.666, -13.841], [-11.632, 4.885, -13.748], [-4.313, 0.272, -13.713], [-18.828, 0.299, -13.68], [-9.587, 2.592, -11.727], [-1.904, 2.864, -11.682], [-7.77, 4.152, -11.662], [-3.871, 4.257, -11.7], [-19.278, 4.246, -11.666], [-13.51, 2.609, -11.596], [-5.826, 2.8, -11.564], [-15.425, 4.095, -11.587], [-17.364, 2.752, -11.535], [-11.533, 3.972, -11.535], [-1.917, 1.45, -9.738], [-9.649, 1.363, -9.689], [-5.789, 1.387, -9.677], [-13.512, 1.306, -9.643], [-7.73, 5.486, -9.71], [-17.401, 1.358, -9.644], [-3.842, 5.543, -9.682], [-0.004, 5.522, -9.653], [-11.556, 5.438, -9.667], [-15.464, 5.462, -9.666], [-9.654, 2.733, -7.756], [-1.931, 2.752, -7.755], [-5.793, 2.756, -7.744], [-13.523, 2.726, -7.741], [-17.406, 2.749, -7.728], [-3.856, 4.131, -7.77], [-7.725, 4.115, -7.765], [0.0, 4.118, -7.746], [-15.464, 4.093, -7.733], [-11.59, 4.091, -7.725], [-11.597, -0.0, -5.804], [-13.535, 1.365, -5.8], [-7.732, -0.001, -5.816], [-9.662, 1.371, -5.81], [-3.865, 0.004, -5.811], [-5.797, 1.376, -5.811], [-0.002, 0.006, -5.803], [-1.934, 1.379, -5.816], [-15.47, -0.0, -5.805], [-17.41, 1.368, -5.802], [-9.673, 2.736, -3.869], [-11.608, 4.104, -3.869], [-5.804, 2.736, -3.869], [-7.738, 4.104, -3.869], [-1.935, 2.736, -3.869], [-3.869, 4.104, -3.869], [-17.412, 2.736, -3.869], [0.0, 4.104, -3.869], [-13.542, 2.736, -3.869], [-15.477, 4.104, -3.869], [-7.738, 0.0, -1.935], [-9.673, 1.368, -1.935], [-3.869, 0.0, -1.935], [-5.804, 1.368, -1.935], [0.0, 0.0, -1.935], [-1.935, 1.368, -1.935], [-15.477, 0.0, -1.935], [-17.412, 1.368, -1.935], [-11.608, 0.0, -1.935], [-13.542, 1.368, -1.935], [-5.804, 2.736, 0.0], [-7.738, 4.104, 0.0], [-1.935, 2.736, 0.0], [-3.869, 4.104, 0.0], [-17.412, 2.736, 0.0], [0.0, 4.104, 0.0], [-13.542, 2.736, 0.0], [-15.477, 4.104, 0.0], [-9.673, 2.736, 0.0], [-11.608, 4.104, 0.0], [-3.869, 0.0, 1.935], [-5.804, 1.368, 1.935], [0.0, 0.0, 1.935], [-1.935, 1.368, 1.935], [-15.477, 0.0, 1.935], [-17.412, 1.368, 1.935], [-11.608, 0.0, 1.935], [-13.542, 1.368, 1.935], [-7.738, 0.0, 1.935], [-9.673, 1.368, 1.935], [-1.935, 2.736, 3.869], [-3.869, 4.104, 3.869], [-17.412, 2.736, 3.869], [0.0, 4.104, 3.869], [-13.542, 2.736, 3.869], [-15.477, 4.104, 3.869], [-9.673, 2.736, 3.869], [-11.608, 4.104, 3.869], [-5.804, 2.736, 3.869], [-7.738, 4.104, 3.869], [-0.001, -0.006, 5.815], [-1.939, 1.368, 5.806], [-15.485, -0.009, 5.813], [-17.417, 1.365, 5.809], [-11.62, -0.007, 5.808], [-13.552, 1.361, 5.804], [-7.74, 0.001, 5.801], [-9.678, 1.36, 5.796], [-3.873, -0.0, 5.808], [-5.805, 1.37, 5.81], [-15.491, 4.083, 7.744], [-11.629, 4.081, 7.734], [-7.744, 4.098, 7.733], [-19.353, 4.099, 7.757], [-3.885, 4.115, 7.759], [-9.69, 2.734, 7.721], [-1.943, 2.746, 7.736], [-5.81, 2.737, 7.746], [-17.421, 2.717, 7.761], [-13.564, 2.708, 7.756], [-7.746, 5.502, 9.632], [-3.904, 5.522, 9.67], [-15.505, 5.414, 9.704], [-11.652, 5.44, 9.672], [-19.352, 5.473, 9.696], [-9.7, 1.322, 9.622], [-1.954, 1.362, 9.657], [-13.578, 1.316, 9.678], [-17.421, 1.34, 9.694], [-5.832, 1.424, 9.725], [-9.739, 2.718, 11.501], [-1.915, 2.779, 11.532], [-15.5, 3.936, 11.613], [-11.685, 4.042, 11.577], [-7.827, 4.21, 11.638], [-19.311, 4.135, 11.639], [-3.873, 4.225, 11.679], [-5.849, 2.832, 11.67], [-13.54, 2.541, 11.709], [-17.514, 2.574, 11.724], [-8.294, 0.232, 13.634], [-3.413, 0.23, 13.688], [-15.557, 4.812, 13.825], [-10.849, 4.57, 13.781], [-17.891, 0.8, 13.751], [-0.933, 4.496, 13.839], [-13.116, 0.833, 13.802], [-8.202, 3.011, 13.878], [-3.475, 2.96, 13.89], [-1.111, 1.703, 13.858], [-15.529, 2.051, 13.837], [-10.579, 1.768, 13.876], [-5.84, 1.536, 13.919], [-7.417, 4.56, 15.992], [-17.144, 4.604, 16.022], [-12.301, 4.647, 16.059], [-14.687, 3.327, 16.025], [-0.156, 3.17, 16.051], [-2.62, 4.484, 16.134], [-5.048, 3.134, 16.081], [-9.859, 3.216, 16.117], [-4.993, 0.352, 16.139], [-0.156, 0.419, 16.13], [-14.694, 0.579, 16.097], [-12.292, 1.948, 16.127], [-9.835, 0.459, 16.137], [-17.132, 1.888, 16.152], [-2.594, 1.749, 16.189], [-7.452, 1.801, 16.182], [-18.677, 4.554, 18.445], [-18.694, 1.835, 18.46], [-16.257, 3.255, 18.4], [-13.872, 4.638, 18.442], [-16.28, 0.493, 18.45], [-13.866, 1.911, 18.43], [-11.43, 3.27, 18.427], [-8.989, 4.6, 18.432], [-11.45, 0.516, 18.42], [-9.032, 1.87, 18.468], [-6.577, 3.195, 18.433], [-4.162, 4.524, 18.49], [-6.574, 0.441, 18.439], [-4.178, 1.807, 18.459], [-1.751, 3.158, 18.464], [-1.749, 0.413, 18.46], [-17.844, 3.171, 20.766], [-17.822, 0.443, 20.746], [-15.432, 1.845, 20.798], [-13.045, 3.238, 20.748], [-15.434, 4.577, 20.786], [-13.007, 0.512, 20.728], [-10.616, 1.906, 20.748], [-8.146, 3.27, 20.719], [-10.603, 4.635, 20.731], [-8.156, 0.532, 20.752], [-5.728, 1.878, 20.73], [-3.325, 3.196, 20.815], [-5.725, 4.593, 20.824], [-3.312, 0.466, 20.777], [-0.915, 1.809, 20.819], [-0.899, 4.535, 20.763]]}}, {"contact_face": "(111)", "contact_strains_percent": [5.5, -3.1], "area_angstrom2": 84.7, "formula": "Al127P60", "electron_barrier_eV": 0.63, "hole_barrier_eV": 1.62, "interface_energy_J_per_m2": 1.25, "k_mesh": [6, 2, 1], "largest_force_eV_per_angstrom": 0.064, "relaxation_settled": true, "thickest_mixed_layer_angstrom": 0.0, "contact_atoms": 67, "contact_atoms_over_3.6_angstrom_from_the_semiconductors": 48, "structure_from_the_learned_potential": {"lattice_angstrom": [[0.0, 5.472, 0.0], [-15.477, 0.0, 0.0], [6.624, -1.614, 42.706]], "species": ["Al", "Al", "Al", "Al", "Al", "Al", "Al", "Al", "Al", "Al", "Al", "Al", "Al", "Al", "Al", "Al", "Al", "Al", "Al", "Al", "Al", "Al", "Al", "Al", "P", "P", "P", "P", "Al", "Al", "Al", "Al", "Al", "P", "P", "P", "Al", "P", "P", "P", "P", "P", "Al", "Al", "Al", "Al", "Al", "Al", "Al", "Al", "P", "P", "P", "P", "Al", "P", "Al", "P", "Al", "P", "Al", "P", "Al", "P", "Al", "P", "Al", "P", "Al", "P", "Al", "P", "Al", "P", "Al", "P", "Al", "P", "Al", "P", "Al", "P", "Al", "P", "Al", "P", "Al", "P", "Al", "P", "Al", "P", "Al", "P", "Al", "P", "Al", "P", "Al", "P", "Al", "P", "Al", "P", "Al", "P", "Al", "P", "Al", "P", "P", "P", "P", "P", "Al", "Al", "Al", "Al", "Al", "Al", "Al", "Al", "P", "P", "P", "P", "P", "P", "P", "Al", "Al", "Al", "P", "Al", "Al", "P", "P", "Al", "Al", "P", "Al", "P", "Al", "Al", "Al", "Al", "Al", "Al", "Al", "Al", "Al", "Al", "Al", "Al", "Al", "Al", "Al", "Al", "Al", "Al", "Al", "Al", "Al", "Al", "Al", "Al", "Al", "Al", "Al", "Al", "Al", "Al", "Al", "Al", "Al", "Al", "Al", "Al", "Al", "Al", "Al", "Al", "Al", "Al", "Al", "Al", "Al"], "cartesian_positions_angstrom": [[-0.985, 4.631, -18.063], [-11.311, 4.822, -18.019], [-8.694, 3.482, -18.036], [-3.509, 3.281, -17.984], [-6.167, 4.869, -17.976], [-13.815, 3.331, -17.951], [-6.214, 2.092, -17.943], [-3.58, 0.57, -17.943], [-13.83, 0.593, -17.919], [-1.036, 1.894, -17.883], [-8.695, 0.75, -17.896], [-11.309, 2.048, -17.866], [-14.952, 4.543, -15.812], [-4.39, 4.542, -15.786], [-9.646, 4.902, -15.783], [-4.771, 1.914, -15.72], [-14.633, 1.897, -15.711], [-7.113, 3.655, -15.732], [-9.622, 2.238, -15.704], [-1.899, 0.277, -15.707], [-12.097, 3.6, -15.694], [-1.914, 3.034, -15.514], [-11.681, 5.353, -13.68], [-7.65, 5.332, -13.662], [-13.485, 1.473, -13.608], [-5.822, 1.419, -13.585], [-9.656, 1.226, -13.549], [-1.94, 1.507, -13.502], [-15.43, 5.573, -13.439], [-3.885, 5.531, -13.41], [-9.667, 2.71, -11.649], [-13.513, 2.767, -11.625], [-5.807, 2.735, -11.614], [-11.586, 4.107, -11.646], [-7.733, 4.082, -11.638], [-15.46, 4.121, -11.583], [-1.92, 2.791, -11.506], [-3.866, 4.098, -11.552], [-13.525, 1.376, -9.702], [-9.664, 1.371, -9.697], [-5.804, 1.362, -9.686], [-1.923, 1.359, -9.643], [-11.591, 5.473, -9.692], [-7.741, 5.463, -9.69], [-15.452, 5.485, -9.635], [-3.873, 5.481, -9.622], [-9.668, 2.737, -7.746], [-13.526, 2.735, -7.743], [-5.809, 2.733, -7.737], [-1.926, 2.744, -7.708], [-11.6, 4.108, -7.757], [-7.735, 4.105, -7.753], [-15.463, 4.1, -7.729], [-3.868, 4.096, -7.72], [-11.602, -0.002, -5.804], [-13.533, 1.368, -5.813], [-7.74, -0.002, -5.803], [-9.671, 1.37, -5.815], [-3.871, 0.004, -5.79], [-5.806, 1.366, -5.81], [0.01, 0.003, -5.792], [-1.93, 1.361, -5.8], [-9.673, 2.736, -3.869], [-11.608, 4.104, -3.869], [-5.804, 2.736, -3.869], [-7.738, 4.104, -3.869], [-1.935, 2.736, -3.869], [-3.869, 4.104, -3.869], [-13.542, 2.736, -3.869], [0.0, 4.104, -3.869], [-7.738, 0.0, -1.935], [-9.673, 1.368, -1.935], [-3.869, 0.0, -1.935], [-5.804, 1.368, -1.935], [0.0, 0.0, -1.935], [-1.935, 1.368, -1.935], [-11.608, 0.0, -1.935], [-13.542, 1.368, -1.935], [-5.804, 2.736, 0.0], [-7.738, 4.104, 0.0], [-1.935, 2.736, 0.0], [-3.869, 4.104, 0.0], [-13.542, 2.736, 0.0], [0.0, 4.104, 0.0], [-9.673, 2.736, 0.0], [-11.608, 4.104, 0.0], [-3.869, 0.0, 1.935], [-5.804, 1.368, 1.935], [0.0, 0.0, 1.935], [-1.935, 1.368, 1.935], [-11.608, 0.0, 1.935], [-13.542, 1.368, 1.935], [-7.738, 0.0, 1.935], [-9.673, 1.368, 1.935], [-1.935, 2.736, 3.869], [-3.869, 4.104, 3.869], [-13.542, 2.736, 3.869], [0.0, 4.104, 3.869], [-9.673, 2.736, 3.869], [-11.608, 4.104, 3.869], [-5.804, 2.736, 3.869], [-7.738, 4.104, 3.869], [-0.006, -0.002, 5.8], [-1.94, 1.365, 5.812], [-11.612, -0.001, 5.8], [-13.546, 1.362, 5.802], [-7.74, -0.001, 5.798], [-9.674, 1.364, 5.806], [-3.871, -0.005, 5.806], [-5.804, 1.363, 5.81], [-7.738, 4.096, 7.734], [-11.613, 4.092, 7.731], [-0.012, 4.095, 7.734], [-3.874, 4.097, 7.751], [-9.679, 2.73, 7.734], [-5.804, 2.73, 7.738], [-13.552, 2.732, 7.728], [-1.942, 2.725, 7.75], [-7.743, 5.475, 9.647], [-11.628, 5.454, 9.66], [-0.015, 5.461, 9.662], [-3.865, 5.46, 9.682], [-13.557, 1.35, 9.659], [-9.684, 1.345, 9.67], [-5.795, 1.367, 9.697], [-1.951, 1.359, 9.701], [-7.754, 4.069, 11.569], [-0.02, 4.06, 11.578], [-11.633, 4.061, 11.585], [-5.776, 2.8, 11.582], [-9.712, 2.722, 11.589], [-13.561, 2.692, 11.601], [-3.839, 4.16, 11.682], [-1.932, 2.713, 11.65], [-7.837, 5.509, 13.411], [-13.584, 1.162, 13.443], [-9.802, 1.362, 13.523], [-0.13, 5.33, 13.567], [-3.808, 5.623, 13.595], [-5.852, 1.462, 13.562], [-11.624, 5.259, 13.631], [-1.846, 1.527, 13.715], [-1.072, 3.217, 15.408], [-6.219, 2.915, 15.548], [-11.407, 3.51, 15.665], [-14.062, 4.538, 15.672], [-8.849, 1.799, 15.674], [-6.113, 5.598, 15.697], [-13.758, 1.917, 15.664], [-8.584, 4.457, 15.74], [-3.717, 4.196, 15.743], [-12.185, 1.849, 17.808], [-1.919, 4.536, 17.785], [-14.892, 0.447, 17.789], [-1.962, 1.779, 17.822], [-9.738, 0.392, 17.845], [-4.463, 0.284, 17.864], [-7.074, 1.649, 17.869], [-4.594, 2.963, 17.874], [-14.922, 3.146, 17.858], [-9.706, 3.137, 17.901], [-12.287, 4.62, 17.943], [-7.103, 4.392, 18.014], [-0.269, 4.517, 20.137], [-0.29, 1.776, 20.154], [-2.845, 0.394, 20.152], [-5.365, 4.442, 20.187], [-2.846, 3.134, 20.114], [-5.451, 1.698, 20.186], [-8.029, 0.341, 20.161], [-10.592, 4.476, 20.189], [-8.042, 3.064, 20.208], [-10.593, 1.738, 20.185], [-13.228, 0.438, 20.142], [-13.186, 3.14, 20.124], [-1.197, 0.425, 22.43], [-1.19, 3.168, 22.404], [-3.789, 1.762, 22.457], [-6.337, 0.34, 22.469], [-3.716, 4.513, 22.473], [-6.353, 3.085, 22.436], [-8.918, 1.673, 22.476], [-11.487, 0.335, 22.441], [-8.896, 4.436, 22.487], [-11.57, 3.083, 22.426], [-14.1, 1.782, 22.492], [-14.083, 4.528, 22.442]]}, "structure_relaxed_in_r2scan": {"lattice_angstrom": [[0.0, 5.472, 0.0], [-15.477, 0.0, 0.0], [6.504, -1.678, 42.624]], "species": ["Al", "Al", "Al", "Al", "Al", "Al", "Al", "Al", "Al", "Al", "Al", "Al", "Al", "Al", "Al", "Al", "Al", "Al", "Al", "Al", "Al", "Al", "Al", "Al", "P", "P", "P", "P", "Al", "Al", "Al", "Al", "Al", "P", "P", "P", "Al", "P", "P", "P", "P", "P", "Al", "Al", "Al", "Al", "Al", "Al", "Al", "Al", "P", "P", "P", "P", "Al", "P", "Al", "P", "Al", "P", "Al", "P", "Al", "P", "Al", "P", "Al", "P", "Al", "P", "Al", "P", "Al", "P", "Al", "P", "Al", "P", "Al", "P", "Al", "P", "Al", "P", "Al", "P", "Al", "P", "Al", "P", "Al", "P", "Al", "P", "Al", "P", "Al", "P", "Al", "P", "Al", "P", "Al", "P", "Al", "P", "Al", "P", "Al", "P", "P", "P", "P", "P", "Al", "Al", "Al", "Al", "Al", "Al", "Al", "Al", "P", "P", "P", "P", "P", "P", "P", "Al", "Al", "Al", "P", "Al", "Al", "P", "P", "Al", "Al", "P", "Al", "P", "Al", "Al", "Al", "Al", "Al", "Al", "Al", "Al", "Al", "Al", "Al", "Al", "Al", "Al", "Al", "Al", "Al", "Al", "Al", "Al", "Al", "Al", "Al", "Al", "Al", "Al", "Al", "Al", "Al", "Al", "Al", "Al", "Al", "Al", "Al", "Al", "Al", "Al", "Al", "Al", "Al", "Al", "Al", "Al", "Al"], "cartesian_positions_angstrom": [[-1.013, 4.65, -18.039], [-11.268, 4.823, -18.013], [-8.689, 3.452, -17.987], [-3.491, 3.305, -17.957], [-6.147, 4.879, -17.973], [-13.849, 3.316, -17.946], [-6.172, 2.098, -17.954], [-3.589, 0.588, -17.948], [-13.816, 0.595, -17.882], [-1.005, 1.924, -17.878], [-8.642, 0.719, -17.843], [-11.324, 2.058, -17.887], [-14.997, 4.542, -15.818], [-4.427, 4.538, -15.811], [-9.605, 4.852, -15.762], [-4.753, 1.9, -15.711], [-14.666, 1.906, -15.707], [-7.071, 3.652, -15.748], [-9.691, 2.19, -15.751], [-1.961, 0.315, -15.75], [-12.101, 3.655, -15.72], [-1.921, 3.056, -15.523], [-11.712, 5.375, -13.688], [-7.654, 5.331, -13.672], [-13.523, 1.469, -13.596], [-5.798, 1.373, -13.567], [-9.659, 1.222, -13.581], [-1.943, 1.481, -13.511], [-15.449, 5.552, -13.449], [-3.868, 5.488, -13.437], [-9.679, 2.712, -11.67], [-13.526, 2.766, -11.632], [-5.813, 2.728, -11.631], [-11.596, 4.113, -11.663], [-7.74, 4.081, -11.651], [-15.474, 4.115, -11.579], [-1.927, 2.774, -11.519], [-3.866, 4.085, -11.557], [-13.528, 1.376, -9.7], [-9.669, 1.372, -9.708], [-5.81, 1.364, -9.688], [-1.928, 1.356, -9.642], [-11.594, 5.471, -9.714], [-7.745, 5.461, -9.714], [-15.458, 5.482, -9.65], [-3.878, 5.478, -9.645], [-9.67, 2.732, -7.761], [-13.526, 2.732, -7.753], [-5.813, 2.732, -7.749], [-1.93, 2.742, -7.721], [-11.599, 4.11, -7.763], [-7.741, 4.108, -7.759], [-15.464, 4.1, -7.73], [-3.872, 4.098, -7.725], [-11.602, -0.005, -5.815], [-13.534, 1.37, -5.81], [-7.741, -0.004, -5.814], [-9.672, 1.371, -5.813], [-3.873, 0.002, -5.799], [-5.808, 1.369, -5.808], [0.009, 0.002, -5.801], [-1.932, 1.364, -5.797], [-9.673, 2.736, -3.869], [-11.608, 4.104, -3.869], [-5.804, 2.736, -3.869], [-7.738, 4.104, -3.869], [-1.935, 2.736, -3.869], [-3.869, 4.104, -3.869], [-13.542, 2.736, -3.869], [0.0, 4.104, -3.869], [-7.738, 0.0, -1.935], [-9.673, 1.368, -1.935], [-3.869, 0.0, -1.935], [-5.804, 1.368, -1.935], [0.0, 0.0, -1.935], [-1.935, 1.368, -1.935], [-11.608, 0.0, -1.935], [-13.542, 1.368, -1.935], [-5.804, 2.736, 0.0], [-7.738, 4.104, 0.0], [-1.935, 2.736, 0.0], [-3.869, 4.104, 0.0], [-13.542, 2.736, 0.0], [0.0, 4.104, 0.0], [-9.673, 2.736, 0.0], [-11.608, 4.104, 0.0], [-3.869, 0.0, 1.935], [-5.804, 1.368, 1.935], [0.0, 0.0, 1.935], [-1.935, 1.368, 1.935], [-11.608, 0.0, 1.935], [-13.542, 1.368, 1.935], [-7.738, 0.0, 1.935], [-9.673, 1.368, 1.935], [-1.935, 2.736, 3.869], [-3.869, 4.104, 3.869], [-13.542, 2.736, 3.869], [0.0, 4.104, 3.869], [-9.673, 2.736, 3.869], [-11.608, 4.104, 3.869], [-5.804, 2.736, 3.869], [-7.738, 4.104, 3.869], [-0.002, 0.0, 5.806], [-1.935, 1.372, 5.812], [-11.606, 0.001, 5.806], [-13.542, 1.368, 5.803], [-7.736, -0.0, 5.806], [-9.67, 1.37, 5.806], [-3.865, -0.003, 5.813], [-5.8, 1.368, 5.808], [-7.73, 4.106, 7.744], [-11.606, 4.104, 7.739], [-0.001, 4.107, 7.74], [-3.865, 4.108, 7.757], [-9.671, 2.738, 7.746], [-5.794, 2.737, 7.747], [-13.542, 2.737, 7.741], [-1.932, 2.735, 7.758], [-7.726, 5.492, 9.67], [-11.613, 5.468, 9.68], [0.003, 5.474, 9.678], [-3.85, 5.474, 9.699], [-13.541, 1.365, 9.67], [-9.67, 1.363, 9.679], [-5.779, 1.384, 9.7], [-1.933, 1.377, 9.704], [-7.721, 4.093, 11.584], [0.011, 4.08, 11.584], [-11.608, 4.083, 11.599], [-5.748, 2.818, 11.594], [-9.682, 2.744, 11.607], [-13.532, 2.705, 11.625], [-3.815, 4.185, 11.691], [-1.909, 2.737, 11.657], [-7.772, 5.51, 13.452], [-13.53, 1.182, 13.484], [-9.724, 1.366, 13.523], [-0.078, 5.356, 13.573], [-3.776, 5.643, 13.623], [-5.808, 1.483, 13.578], [-11.552, 5.296, 13.636], [-1.798, 1.534, 13.702], [-1.084, 3.221, 15.408], [-6.222, 2.925, 15.57], [-11.419, 3.603, 15.686], [-14.076, 4.529, 15.706], [-8.828, 1.78, 15.701], [-6.1, 5.601, 15.744], [-13.722, 1.904, 15.715], [-8.574, 4.434, 15.772], [-3.7, 4.217, 15.753], [-12.213, 1.836, 17.868], [-1.92, 4.491, 17.833], [-14.923, 0.438, 17.783], [-1.961, 1.744, 17.844], [-9.757, 0.371, 17.831], [-4.43, 0.305, 17.877], [-7.074, 1.642, 17.872], [-4.565, 2.973, 17.878], [-14.931, 3.148, 17.835], [-9.702, 3.115, 17.911], [-12.313, 4.602, 17.968], [-7.062, 4.384, 18.014], [-0.293, 4.526, 20.138], [-0.29, 1.78, 20.152], [-2.847, 0.387, 20.129], [-5.382, 4.433, 20.202], [-2.853, 3.118, 20.102], [-5.486, 1.694, 20.176], [-8.033, 0.333, 20.151], [-10.619, 4.468, 20.172], [-8.062, 3.05, 20.19], [-10.593, 1.728, 20.163], [-13.245, 0.436, 20.142], [-13.221, 3.134, 20.121], [-1.254, 0.426, 22.378], [-1.244, 3.166, 22.393], [-3.842, 1.72, 22.391], [-6.407, 0.321, 22.419], [-3.749, 4.485, 22.421], [-6.419, 3.069, 22.407], [-8.992, 1.659, 22.411], [-11.544, 0.327, 22.383], [-8.978, 4.408, 22.454], [-11.607, 3.084, 22.351], [-14.131, 1.774, 22.434], [-14.148, 4.525, 22.397]]}}], "run_times": ["structure search with the learned potential PET-MAD, 5 runs (82 to 221 atoms): 293 to 798 s each on 16 vCPUs (AMD EPYC, Intel Xeon).", "r²SCAN relaxation in our DFT code, 4 runs (82 to 221 atoms): 32 to 182 s each on 16 vCPUs (AMD EPYC, Intel Xeon).", "r²SCAN single point in our DFT code (144 atoms): 270 s on 16 vCPUs (Intel Xeon).", "r²SCAN single point in our DFT code, 3 runs (82 to 221 atoms): 26 to 136 s each on 16 vCPUs (AMD EPYC)."]}